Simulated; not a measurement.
{"formula": "Cs2AgVS4", "space_group": "Fddd", "property": "effective masses", "method": {"name": "r²SCAN+rVV10 without spin–orbit coupling or phonons, as the bare bands' conductivity masses, averaged over each edge's carriers at 300 K", "program": "The DFT code and BoltzTraP2 26.3.1"}, "notes": ["A carrier's mass is the harmonic mean over directions.", "The distance to the next band is the least at one k-point, among the states within 0.1 eV of the edge.", "Coordinates of k are in the reciprocal axes of the conventional cell.", "The remaining notes are on the crystal's structure and ground state.", "r²SCAN+rVV10 puts Cu's and Ag's filled d levels too high, so such a compound's gap is typically 0.6 to 1.1 eV too narrow, and can close."], "caution": "Some of these results are doubtful; see the notes after them.", "values": {"electron_mass_mₑ": 5.1, "electron_masses_by_direction_mₑ": {"along a": 3.8, "along b": 5.6, "along c": 7.0}, "electron_density_of_states_mass_mₑ": 6.9, "effective_density_of_conduction_states_at_300_K_per_cm3": 4.5e+20, "conduction_bottom_at": "Γ", "distance_to_the_next_conduction_band_eV": 0.0, "hole_mass_mₑ": 1.8, "hole_masses_by_direction_mₑ": {"along a": 0.78, "along b": 2.7, "along c": 33}, "hole_density_of_states_mass_mₑ": 4.6, "effective_density_of_valence_states_at_300_K_per_cm3": 2.5e+20, "valence_top_at": "near k = (0.52, 0, 0.05)", "distance_to_the_next_valence_band_eV": 0.0}, "structure": {"origin_choice": 2, "cell": {"a": 5.812, "b": 13.916, "c": 23.981}, "sites": [["Cs", "16g", 0.125, 0.125, 0.4448], ["Ag", "8a", 0.125, 0.125, 0.125], ["V", "8b", 0.125, 0.125, 0.625], ["S", "32h", 0.0799, 0.2823, 0.9283]], "relaxed_in": "r²SCAN+rVV10", "starting_structure": "a measured one from the Crystallography Open Database"}, "ground_state": {"method": "r²SCAN+rVV10", "program": "dft", "energy_above_hull_meV_per_atom": 0, "magnetic_order": "none"}, "notes_on_the_results": {"on_the_method": {"known_error": "We have no test on bands as narrow as its electrons', whose masses depend strongly on the functional, and whose real carriers often hop as small polarons, while in our tests the holes' masses of nine semiconductors were 13% off HSE06's."}}, "run_times": {"this_property": ["r²SCAN+rVV10 single point with band energies, 5 runs (16 atoms, 20 k-points): from 11 s (bands at 37 k-points) to 33 s (bands at 320 k-points) on 16 vCPUs (AMD EPYC), summing to 1.9 min.", "r²SCAN+rVV10 single point with band energies (16 atoms, 20 k-points, bands at 1 k-point): 11 s on 4 vCPUs (AMD EPYC).", "BoltzTraP2, band interpolation and Boltzmann transport (16 atoms, 11 bands, 413 irreducible k-points): 5 s on 4 vCPUs (AMD EPYC).", "Together these used 31 vCPU-minutes."]}}